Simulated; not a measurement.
{"formula": "V3Si", "space_group": "Pm-3n", "property": "the elastic constants, and the bulk, shear and Young's moduli", "method": {"name": "small strains, starting from the crystal as relaxed in vdW-DF-cx", "program": "VASP 6.6.1", "run_in": "vdW-DF-cx", "as_run": ["VASP strained the relaxed crystal, in vdW-DF-cx."], "in_general": "The cell is strained slightly along each independent direction, its atoms are relaxed, and the elastic constants are read from the stresses, in the ground state's own method and magnetic order. The moduli are Hill's means for a dense polycrystal at 0 K. They say how a perfect crystal gives at first, and nothing of when it yields or breaks. Our DFT code, VASP or ABINIT gives the forces and stresses, and our own scripts fit the constants to them. Outside our DFT code they also relax the atoms, and they correct VASP's stress for its cutoff."}, "notes": ["VASP strained the relaxed crystal, in vdW-DF-cx."], "structure": {"cell": {"a": 4.658}, "sites": [["V", "6c", 0.25, 0, 0.5], ["Si", "2a", 0, 0, 0]], "relaxed_in": "vdW-DF-cx", "starting_structure": "a measured one from the Crystallography Open Database"}, "values": {"bulk_modulus_in_GPa": 209, "shear_modulus_in_GPa": 48, "Young's_modulus_in_GPa": 134}, "notes_on_the_results": {"notes": ["Elastic constants in GPa (atoms relaxed under strains of about 2%): C₁₁ = 245, C₁₂ = 191, C₄₄ = 70.6.", "A polycrystal, by Hill's mean: bulk modulus 209 GPa, shear modulus 48.1 GPa, Young's modulus 134 GPa, Poisson's ratio 0.39."]}, "run_times": {"this_calculation": ["The learned potential PET-OMat, finite-difference Hessian to precondition DFT's relaxation, 2 runs (8 atoms): 11 to 12 s each on 4 vCPUs (Intel Xeon).", "VASP, vdW-DF-cx relaxation in a fixed cell for the elastic constants, 2 runs (8 atoms, 15×15×15 k-mesh): 23 min (6 steps) and 31 min (5 steps) on 16 vCPUs (AMD EPYC).", "Together these used 14 vCPU-hours."]}}